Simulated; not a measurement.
{"what": "Modifying a surface, as before an etch: added Cl, on bare diamond(100), with symmetric dimers (2×1)", "coverage": "12 Cl atoms in the cell, which is 11.9 per nm², or 3/4 for each (1×1) cell of the unreconstructed face", "series": "The coverage changes, through 2, 4, 8, 12, 16 and 20 in the cell.", "method": "Plane-wave PAW DFT in our DFT code, with a smooth cutoff centred on 570 eV, a Γ-centred 3×3 mesh, a dipole correction, and Gaussian smearing of 0.02 eV, extrapolated to zero. Slabs and gases were relaxed in r²SCAN+rVV10. RPBE, rev-vdW-DF2 and HSE06 are single points on the r²SCAN+rVV10 structures and lattice, and of those only rev-vdW-DF2 has dispersion. The cell keeps the untreated lattice, so a modified layer can be strained. Energies have no zero-point, thermal or spin–orbit terms, and none is a barrier. Each slab's energy had a search for lower electronic states, spin-polarised ones included (a lighter one in HSE06). Each gas is the lowest of a few shapes, in each functional's own lowest spin, which needn't be the measured ground state.", "starting_surface": "C₁₂₈H₁₆, over 101.2 Å². The slab was cut from the bulk crystal, with 8 atomic layers and a back of H-ended dimers. The lowest 3 layers and their H are held. In r²SCAN+rVV10 this slab is slightly lower with weak magnetic moments, which may be an artefact of the functional.", "search": "Basin hopping with short anneals, on the learned potentials PET-MAD-XS and PET-MAD-S (1.6), which have no spin, tried 13,290 structures, with the added atoms on the surface, in its bonds and beneath it. The lowest structures at a lower coverage (repeated at other sites), at a neighbouring coverage (after a further search) and with other added elements were also tried here, first on a learned potential. The surface's own atoms could move, but none was added or lost. A structure didn't count if a molecule had come off, if two like added atoms had bonded, if one lay among the held atoms, or if it stood over 6 Å above the starting top. DFT calculated 16 of them and relaxed 5, with PET-MAD-S choosing the optimiser's steps. The lowest in this cell needn't be the real surface's form, nor one that it can reach.", "known_errors": "This kind's check against measurements passed for structures, and missed for energies and levels. In r²SCAN+rVV10, 25 bond lengths of adatoms on metals, Si and Ge were off by a mean 1.3% (0.03 Å), and the commonest site was right in all 30 layers, though for I on Ni(100) the lowest structure was a rebuilt one, and not the measured overlayer. It overbound H, O, Cl and I on metals by a mean 12% of the bond to the free atom (0.41 eV in 14 cases, against a mark of 8%), and by 28% in the four with a halogen. On those 14, rev-vdW-DF2 erred by 12% and RPBE by 5%. They take the lowest calculated coverage, which can be below the measured one. In r²SCAN+rVV10, eight changes of a work function, ionisation energy or electron affinity were off by a mean 38% (0.51 eV, against a mark of 25%), and 11 of 12 measured signs were right. The largest error was 87% (2.6 eV), for O on diamond, where the search found a rebuilt layer that the real surface needn't have. No binding energy was checked on a semiconductor. Against nine measured enthalpies of reactions among main-group gases, the bare electronic energies were off by a mean 2% (0.16 eV) in r²SCAN+rVV10, 8% in RPBE, 5% in rev-vdW-DF2 and 2% in HSE06. Against four of tungsten's fluorides, which also lack spin–orbit coupling, r²SCAN+rVV10 overbound by a mean 7% (0.9 eV). Removal energies haven't been checked against measurements, and aren't etch rates. They can jump by several eV between coverages, with how well the hole heals. Of about 1,600 whose remaining atoms another calculation also reached, a fifth were over 10% lower with the rest in its lowest known form. RPBE's removal energies can be far below the others'. In one test each on Si, TiN and HfO₂, relaxing the slabs in RPBE at its own volume raised them by 1, 5 and 19% (up to 0.65 eV), which closed under a fifth of that difference. A second search, twice as hard and from another seed, ended over 0.05 eV a cell above or below the first in 3 of 78 plain overlayers, and in 33 of 76 rebuilt layers. Those 33 differed by a median 3% of the mean reaction energy (0.04 eV), and four by over 10%. On the same structures and one k-point, VASP differed from our DFT code by a mean 0.7% in both 173 reaction energies (0.01 eV) and 100 removal energies (0.03 eV).", "lowest_structure_in_r²SCAN+rVV10": "The added atoms lie on the surface, and break none of its back bonds.", "reaction_energies_eV (negative is downhill)": [{"reaction": "1/2 Cl₂(g) → Cl(surface)", "mean_from_the_starting_surface": {"r²SCAN+rVV10": -1.48, "RPBE": -0.71, "rev-vdW-DF2": -1.28, "HSE06": -1.19}, "methods_on_its_sign": "they agree", "mean_from_8_to_12_in_the_cell": {"r²SCAN+rVV10": -0.08, "RPBE": 0.91, "rev-vdW-DF2": 0.21, "HSE06": 0.29}}, {"reaction": "Cl(g) → Cl(surface)", "mean_from_the_starting_surface": {"r²SCAN+rVV10": -2.79, "RPBE": -2.0, "rev-vdW-DF2": -2.7, "HSE06": -2.5}, "methods_on_its_sign": "they agree"}, {"reaction": "HCl(g) → Cl(surface) + 1/2 H₂(g)", "mean_from_the_starting_surface": {"r²SCAN+rVV10": -0.52, "RPBE": 0.2, "rev-vdW-DF2": -0.42, "HSE06": -0.21}, "methods_on_its_sign": "they disagree, though the two with dispersion agree"}], "taking_off_an_atom": {"about": "The energy to take one atom of the surface into the gas, alone or with ligands from within 5 Å. PET-MAD-S ranked up to 12 unlike atoms that have enough within that reach, mostly with only their own and the nearest others, and DFT relaxed what the easiest of those left behind. That had no further search, so each value is an upper bound on its reaction's energy in this cell. A lone atom was taken from a modified site. Bonds and moves are net changes, since a like atom can drop into the hole. Only these products were tried.", "from_this_surface": [{"leaves_as": "CCl(g)", "its_unpaired_electrons_in_r²SCAN+rVV10": 1, "energy_eV": {"r²SCAN+rVV10": 6.2, "RPBE": 4.64, "rev-vdW-DF2": 5.97, "HSE06": 6.2}, "methods_on_the_sign": "they agree", "bonds_cut": {"C–C": 3, "C–Cl": 1}, "its_ligands": "It had none of its 1 ligand, and took 1 from other atoms.", "atoms_tried": 11, "largest_move_of_the_rest_Å": 0.45}, {"leaves_as": "CCl₂(g)", "its_unpaired_electrons_in_r²SCAN+rVV10": 0, "energy_eV": {"r²SCAN+rVV10": 5.19, "RPBE": 2.74, "rev-vdW-DF2": 4.73, "HSE06": 4.78}, "methods_on_the_sign": "they agree", "bonds_cut": {"C–C": 3, "C–Cl": 1}, "its_ligands": "It had 1 of its 2 ligands, and took 1 from other atoms.", "atoms_tried": 12, "largest_move_of_the_rest_Å": 0.97}, {"leaves_as": "CCl₄(g)", "its_unpaired_electrons_in_r²SCAN+rVV10": 0, "energy_eV": {"r²SCAN+rVV10": 2.85, "RPBE": -0.43, "rev-vdW-DF2": 2.69, "HSE06": 2.15}, "methods_on_the_sign": "they disagree, though the two with dispersion agree", "bonds_cut": {"C–C": 3, "C–Cl": 5}, "net_bonds_gained_by_the_rest": {"C–Cl": 1}, "its_ligands": "It had 1 of its 4 ligands, but by the net change it left 1 of those behind, and took 4 from other atoms.", "atoms_tried": 12, "largest_move_of_the_rest_Å": 1.86, "doubts": ["Some of these results are doubtful; see the notes after them."], "notes_on_the_results": {"doubts": ["In r²SCAN+rVV10 the program warned of: unconfirmed state.", "In RPBE the program warned of: unconfirmed state.", "In rev-vdW-DF2 the program warned of: unconfirmed state."]}}], "from_the_starting_surface": [{"leaves_as": "C(g)", "its_unpaired_electrons_in_r²SCAN+rVV10": 2, "energy_eV": {"r²SCAN+rVV10": 9.87, "RPBE": 9.75, "rev-vdW-DF2": 10.45, "HSE06": 10.34}, "methods_on_the_sign": "they agree", "bonds_cut": {"C–C": 3}, "atoms_tried": 3, "largest_move_of_the_rest_Å": 0.55, "doubts": ["Some of these results are doubtful; see the notes after them."], "notes_on_the_results": {"doubts": ["In r²SCAN+rVV10 the program warned of: unconfirmed state.", "In RPBE the program warned of: unconfirmed state.", "In rev-vdW-DF2 the program warned of: unconfirmed state."]}}]}, "the_modified_layer": {"about": "All in r²SCAN+rVV10, as means over each group. For the surface's own atoms, two numbers are the values before and after the modification. Bonds are judged by distance. A back bond joins two of the starting surface's atoms, other than H and terminal groups, and counts as broken once it's 25% longer or another atom has gone into it. ICOHP (more negative for a stronger covalent bond, and not a bond energy) and the bond order ICOBI come from our DFT code's own, still provisional projection, and compare only between bonds of the same elements. Bader's charges are left out where their basins are in doubt. Löwdin's depend on the projection, and show only trends.", "added_atoms": [{"atoms": "12 Cl, bonded to 1 C", "height_over_those_Å": 1.64, "Bader_charge_e": -0.19, "Löwdin_charge_e": 0.04, "Cl–C": {"length_Å": 1.762, "ICOHP_eV": -8.62, "ICOBI": 0.99}}], "lowest_and_highest_added_atom_over_the_starting_top_Å": [1.53, 1.87], "mean_distance_to_the_nearest_like_added_atom_Å": {"Cl": 2.89}, "the_surface's_atoms": [{"atoms": "12 C, bonded to 1 Cl of the added atoms", "rise_Å": 0.11, "Bader_charge_e": [-0.04, 0.14], "change_of_Löwdin_charge_e": 0.01, "size_of_the_Hirshfeld_moment_μB": [0.26, 0.01], "back_bonds_an_atom": {"before": 3.0, "kept": 3.0}, "kept_back_bonds": {"to": "C", "length_Å": [1.469, 1.571], "ICOHP_eV": [-12.84, -9.99], "ICOBI": [1.185, 0.931]}}], "broken_back_bonds_in_the_cell": 0, "the_cell's_net_and_summed_absolute_moments_μB": {"before": [0.0, 4.2], "after": [0.0, 3.4]}}, "levels_eV": {"about": "The edges are the highest filled and lowest empty levels on the mesh, from the vacuum over the top face. The whole slab's are often states of its untreated back, so the upper half's take only levels with a third or more of their weight above about the starting slab's middle, and can jump by 1 eV or more as a level crosses that share. They are a thin slab's, which may be surface states, and aren't the bulk's ionisation energy or electron affinity.", "edges": {"r²SCAN+rVV10": {"before": {"whole_slab": [-5.97, -4.09], "upper_half": [-5.97, -4.09]}, "after": {"whole_slab": [-5.87, -3.33], "upper_half": [-5.87, -3.33]}}, "HSE06": {"before": {"whole_slab": [-6.35, -3.8], "upper_half": [-6.35, -3.8]}, "after": {"whole_slab": [-6.37, -3.26], "upper_half": [-6.37, -3.06]}}}, "rise_of_the_vacuum_level_over_the_held_atoms'_potential": {"r²SCAN+rVV10": 0.01, "RPBE": -0.09, "rev-vdW-DF2": -0.19, "HSE06": 0.02}}, "other_structures": {"others_that_r²SCAN+rVV10_relaxed_to_within_0.01_to_0.2_eV_a_cell": 0, "some_with_other_sites_or_bonds (which needn't be the next lowest)": [{"r²SCAN+rVV10_energy_above_this_one_eV_a_cell": 0.56, "added_atoms": "12 Cl bonded to 1 C. Broken bonds of the surface's own: 8. New ones: 8."}]}, "structure": {"about": "Relaxed in r²SCAN+rVV10, in Cartesian Å, and without its 64 deepest atoms.", "cell": [[10.062, 0.0, 0.0], [0.0, 10.062, 0.0], [0.0, 0.0, 27.0]], "added": ["Cl 9.76 3.59 10.90", "Cl 7.85 8.62 10.90", "Cl 5.26 3.59 10.87", "Cl 2.29 8.62 10.87", "Cl 2.81 1.44 10.87", "Cl 4.73 6.47 10.87", "Cl 7.32 1.44 10.84", "Cl 0.22 6.47 10.84", "Cl 2.49 4.35 10.60", "Cl 5.06 9.38 10.60", "Cl 0.03 0.69 10.56", "Cl 7.52 5.73 10.56"], "others": ["C 10.03 3.28 9.18", "C 7.58 8.31 9.18", "C 2.55 1.79 9.17", "C 5.00 6.82 9.17", "C 5.06 3.29 9.14", "C 2.49 8.32 9.13", "C 7.52 1.78 9.12", "C 0.03 6.81 9.12", "C 2.52 3.43 9.10", "C 5.03 8.46 9.10", "C 7.55 6.67 9.09", "C 10.06 1.64 9.09", "C 7.54 3.33 9.00", "C 0.01 8.36 9.00", "C 5.04 1.74 8.98", "C 2.51 6.78 8.98", "C 1.24 3.72 8.34", "C 6.31 8.75 8.34", "C 3.78 3.74 8.32", "C 3.76 8.77 8.32", "C 6.27 6.40 8.32", "C 8.80 3.70 8.32", "C 1.28 1.36 8.32", "C 8.80 8.73 8.32", "C 6.29 3.72 8.30", "C 1.26 8.75 8.30", "C 8.81 6.38 8.30", "C 8.79 1.34 8.30", "C 3.77 6.42 8.29", "C 3.77 1.39 8.29", "C 6.29 1.37 8.28", "C 1.26 6.40 8.28", "C 6.27 5.04 7.50", "C 1.24 5.04 7.50", "C 3.79 5.06 7.50", "C 6.30 0.01 7.50", "C 1.27 0.01 7.50", "C 3.76 0.03 7.50", "C 8.82 5.03 7.50", "C 8.79 10.06 7.50", "C 6.29 7.59 7.34", "C 1.26 2.56 7.34", "C 3.77 2.58 7.31", "C 3.78 7.61 7.31", "C 8.81 2.54 7.31", "C 8.80 7.57 7.31", "C 6.29 2.56 7.29", "C 1.26 7.59 7.29", "C 2.52 5.04 6.58", "C 5.03 0.01 6.58", "C 7.55 5.04 6.58", "C 0.00 0.01 6.58", "C 5.03 5.05 6.57", "C 2.52 0.02 6.57", "C 0.00 5.04 6.57", "C 7.55 0.01 6.57", "C 0.00 2.55 6.47", "C 7.54 7.58 6.47", "C 2.51 2.57 6.47", "C 5.04 7.60 6.47", "C 5.03 2.56 6.45", "C 7.55 2.56 6.45", "C 10.06 7.59 6.45", "C 2.52 7.59 6.45", "C 5.03 6.30 5.68", "C 7.54 6.29 5.68", "C 0.00 1.26 5.68", "C 2.51 1.27 5.68", "C 2.52 6.29 5.68", "C 5.03 1.26 5.68", "C 10.06 6.29 5.68", "C 7.55 1.26 5.68", "C 0.00 3.81 5.57", "C 2.51 3.82 5.57", "C 5.03 8.85 5.57", "C 7.54 8.84 5.57", "C 7.55 3.82 5.57", "C 10.06 8.85 5.57", "C 5.03 3.82 5.56", "C 2.52 8.85 5.56"]}, "run_times": ["r²SCAN+rVV10 relaxation of the starting surface in our DFT code, with other functionals' single points (144 atoms): 2,129 s on 16 vCPUs (AMD EPYC).", "r²SCAN+rVV10 relaxations of a gas in our DFT code, with other functionals' single points, 8 runs (1 to 5 atoms): 29 to 727 s each on 8 vCPUs (AMD EPYC, Intel Xeon).", "relaxations with the treatment undone, on the learned potential PET-MAD-S (1.6): 49 s on 16 vCPUs (AMD EPYC).", "r²SCAN+rVV10 relaxations of the surfaces that products leave behind, in our DFT code, with other functionals' single points, 3 runs (143 to 154 atoms): 2,890 to 20,960 s each on 16 vCPUs (AMD EPYC, AMD EPYC 9755, Intel Xeon).", "HSE06 single points in our DFT code, from r²SCAN+rVV10's states (143 atoms): 88 s on one H200.", "basin hopping on the learned potentials PET-MAD-XS and PET-MAD-S (1.6), 3 runs (156 atoms): 4,829 to 7,969 s each on 16 vCPUs (AMD EPYC, Intel Xeon).", "r²SCAN+rVV10 relaxations of a coverage's candidates in our DFT code, with other functionals' single points (156 atoms): 9,061 s on 16 vCPUs (Intel Xeon).", "relaxations with a learned potential, and not DFT, 2 runs (156 atoms): 2 to 3 s each on one shared H100.", "HSE06 single points in our DFT code, from r²SCAN+rVV10's states, 2 runs (153 to 154 atoms): 53 to 143 s each on one H100."]}